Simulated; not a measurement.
{"series": "Ions by the loss of Cl from MCl2I, in the gas", "what_changes": "the central atom, M", "about": "These values are gathered from the members' own records, and the series may have further members that aren't given here. A pair of members is compared in the methods that have both. The methods disagree on it if two put it in opposite orders, each by more than any stated margin, and it's otherwise too close to tell if one is within that margin. Signs are counted likewise. A percentage is null where the mean size is within the margin. Agreement between methods doesn't show that they're right.", "quantities": [{"quantity": "the threshold at 0 K of dissociative attachment, with the electron on what is lost, in eV", "methods_and_checks": ["A threshold is the least energy that an electron has to bring for the parts at rest, with no barrier or resonance calculated, and a negative one means that the step gives out energy. Single points in PySCF, in a triple-zeta basis with diffuse functions (quadruple zeta for CCSD(T)), on ωB97X-D3(BJ) structures, with a shared spin–orbit shift and, unless the value is vertical, zero-point energy. A member may never have been made. Each ion has the lowest form that any start reached. Other isomers weren't searched for, and may lie lower. Thresholds of attachment aren't checked against measurements."], "members": [{"member": "e⁻ + ScCl2I → ScClI + Cl⁻", "note": "ωB97M-V is 0.43 eV from CCSD(T) for this value, so the main value is unsure.", "ωB97M-V": 1.39, "PBE0-D3(BJ)": 1.58, "r²SCAN-D4": 1.63, "B2GP-PLYP-D3(BJ)": 1.71, "CCSD(T)": 1.83}, {"member": "e⁻ + YCl2I → YClI + Cl⁻", "ωB97M-V": 1.78, "PBE0-D3(BJ)": 1.74, "r²SCAN-D4": 1.78, "B2GP-PLYP-D3(BJ)": 1.71, "CCSD(T)": 1.8}, {"member": "e⁻ + LaCl2I → LaClI + Cl⁻", "ωB97M-V": 1.8, "PBE0-D3(BJ)": 1.7, "r²SCAN-D4": 1.68, "B2GP-PLYP-D3(BJ)": 1.66, "CCSD(T)": 1.75}, {"member": "e⁻ + TiCl2I → TiClI + Cl⁻", "ωB97M-V": 0.71, "PBE0-D3(BJ)": 0.88, "r²SCAN-D4": 1.07, "B2GP-PLYP-D3(BJ)": 0.93, "CCSD(T)": 0.98}, {"member": "e⁻ + ZrCl2I → ZrClI + Cl⁻", "ωB97M-V": 1.65, "PBE0-D3(BJ)": 1.67, "r²SCAN-D4": 1.69, "B2GP-PLYP-D3(BJ)": 1.75, "CCSD(T)": 1.73}, {"member": "e⁻ + HfCl2I → HfClI + Cl⁻", "note": "In ωB97M-V, HfClI is a mixture of spins (⟨S²⟩ is 0.21, against 0.00 for a pure singlet), and no energy is corrected for that.", "ωB97M-V": 1.48, "PBE0-D3(BJ)": 1.72, "r²SCAN-D4": 1.85, "B2GP-PLYP-D3(BJ)": 1.71, "CCSD(T)": 1.61}, {"member": "e⁻ + TaCl2I → TaClI + Cl⁻", "note": "The singlet of TaCl2I lies too close to its triplet to be sure of its spin. The doublet of TaClI lies too close to its quartet to be sure of its spin.", "ωB97M-V": 1.28, "PBE0-D3(BJ)": 1.27, "r²SCAN-D4": 1.31, "B2GP-PLYP-D3(BJ)": 1.31, "CCSD(T)": 1.21}, {"member": "e⁻ + MoCl2I → MoClI + Cl⁻", "ωB97M-V": 0.29, "PBE0-D3(BJ)": 0.39, "r²SCAN-D4": 0.44, "B2GP-PLYP-D3(BJ)": 0.47, "CCSD(T)": 0.37}, {"member": "e⁻ + BCl2I → BClI + Cl⁻", "ωB97M-V": 1.52, "PBE0-D3(BJ)": 1.43, "r²SCAN-D4": 1.29, "B2GP-PLYP-D3(BJ)": 1.43, "CCSD(T)": 1.43}, {"member": "e⁻ + GaCl2I → GaClI + Cl⁻", "ωB97M-V": 0.44, "PBE0-D3(BJ)": 0.45, "r²SCAN-D4": 0.41, "B2GP-PLYP-D3(BJ)": 0.5, "CCSD(T)": 0.55}, {"member": "e⁻ + InCl2I → InClI + Cl⁻", "ωB97M-V": 0.07, "PBE0-D3(BJ)": 0.04, "r²SCAN-D4": 0.0, "B2GP-PLYP-D3(BJ)": 0.04, "CCSD(T)": 0.11}, {"member": "e⁻ + CCl2I → CClI + Cl⁻", "ωB97M-V": -0.55, "PBE0-D3(BJ)": -0.3, "r²SCAN-D4": -0.42, "B2GP-PLYP-D3(BJ)": -0.48, "CCSD(T)": -0.63}, {"member": "e⁻ + SiCl2I → SiClI + Cl⁻", "ωB97M-V": -0.78, "PBE0-D3(BJ)": -0.47, "r²SCAN-D4": -0.4, "B2GP-PLYP-D3(BJ)": -0.6, "CCSD(T)": -0.68}, {"member": "e⁻ + GeCl2I → GeClI + Cl⁻", "ωB97M-V": -1.52, "PBE0-D3(BJ)": -1.34, "r²SCAN-D4": -1.3, "B2GP-PLYP-D3(BJ)": -1.44, "CCSD(T)": -1.48}, {"member": "e⁻ + SnCl2I → SnClI + Cl⁻", "ωB97M-V": -1.57, "PBE0-D3(BJ)": -1.46, "r²SCAN-D4": -1.41, "B2GP-PLYP-D3(BJ)": -1.61, "CCSD(T)": -1.59}, {"member": "e⁻ + SbCl2I → SbClI + Cl⁻", "ωB97M-V": -0.33, "PBE0-D3(BJ)": -0.25, "r²SCAN-D4": -0.28, "B2GP-PLYP-D3(BJ)": -0.27, "CCSD(T)": -0.27}], "agreement": {"margin": 0.05, "all methods": {"on_each_member's_sign": {"agree": 15, "disagree": 0, "too_close_to_tell": 1}, "on_each_pair's_order": {"agree": 103, "disagree": 8, "too_close_to_tell": 9}}, "PBE0-D3(BJ) against ωB97M-V": {"on_each_member's_sign": {"agree": 15, "disagree": 0, "too_close_to_tell": 1}, "on_each_pair's_order": {"agree": 111, "disagree": 1, "too_close_to_tell": 8}, "mean_difference": 0.0869, "mean_absolute_difference_as_percent_of_the_mean_size": 11.2, "mean_absolute_difference_in_changes_between_members_as_percent_of_their_mean_size": 11.2}, "r²SCAN-D4 against ωB97M-V": {"on_each_member's_sign": {"agree": 15, "disagree": 0, "too_close_to_tell": 1}, "on_each_pair's_order": {"agree": 108, "disagree": 4, "too_close_to_tell": 8}, "mean_difference": 0.105, "mean_absolute_difference_as_percent_of_the_mean_size": 15.0, "mean_absolute_difference_in_changes_between_members_as_percent_of_their_mean_size": 15.7}, "B2GP-PLYP-D3(BJ) against ωB97M-V": {"on_each_member's_sign": {"agree": 15, "disagree": 0, "too_close_to_tell": 1}, "on_each_pair's_order": {"agree": 106, "disagree": 2, "too_close_to_tell": 12}, "mean_difference": 0.0725, "mean_absolute_difference_as_percent_of_the_mean_size": 11.1, "mean_absolute_difference_in_changes_between_members_as_percent_of_their_mean_size": 11.2}, "CCSD(T) against ωB97M-V": {"on_each_member's_sign": {"agree": 16, "disagree": 0}, "on_each_pair's_order": {"agree": 110, "disagree": 4, "too_close_to_tell": 6}, "mean_difference": 0.0663, "mean_absolute_difference_as_percent_of_the_mean_size": 9.8, "mean_absolute_difference_in_changes_between_members_as_percent_of_their_mean_size": 10.8}}}, {"quantity": "the threshold at 0 K of dissociative ionisation, in eV", "methods_and_checks": ["A threshold is the least energy that an electron has to bring for the parts at rest, with no barrier or resonance calculated, and a negative one means that the step gives out energy. Single points in PySCF, in a triple-zeta basis with diffuse functions (quadruple zeta for CCSD(T)), on ωB97X-D3(BJ) structures, with a shared spin–orbit shift and, unless the value is vertical, zero-point energy. A member may never have been made. Each ion has the lowest form that any start reached. Other isomers weren't searched for, and may lie lower. The check that follows covers only the members that are marked as within it. On 16 measured thresholds of dissociative ionisation (of halomethanes, three hydrides and three carbonyls), ωB97M-V is off by a mean of 0.25 eV (2.1%), which passes the limit of 3% that was set beforehand, as do its trends."], "members": [{"member": "e⁻ + ScCl2I → ScClI⁺ + Cl + 2 e⁻", "ωB97M-V": 12.17, "PBE0-D3(BJ)": 12.09, "r²SCAN-D4": 12.09, "B2GP-PLYP-D3(BJ)": 12.17, "CCSD(T)": 12.24}, {"member": "e⁻ + YCl2I → YClI⁺ + Cl + 2 e⁻", "ωB97M-V": 11.88, "PBE0-D3(BJ)": 11.75, "r²SCAN-D4": 11.8, "B2GP-PLYP-D3(BJ)": 11.75, "CCSD(T)": 11.89}, {"member": "e⁻ + LaCl2I → LaClI⁺ + Cl + 2 e⁻", "ωB97M-V": 11.29, "PBE0-D3(BJ)": 11.17, "r²SCAN-D4": 11.2, "B2GP-PLYP-D3(BJ)": 11.12, "CCSD(T)": 11.23}, {"member": "e⁻ + TiCl2I → TiClI⁺ + Cl + 2 e⁻", "ωB97M-V": 12.38, "PBE0-D3(BJ)": 12.33, "r²SCAN-D4": 12.4, "B2GP-PLYP-D3(BJ)": 12.34, "CCSD(T)": 12.43}, {"member": "e⁻ + ZrCl2I → ZrClI⁺ + Cl + 2 e⁻", "ωB97M-V": 12.35, "PBE0-D3(BJ)": 12.27, "r²SCAN-D4": 12.32, "B2GP-PLYP-D3(BJ)": 12.33, "CCSD(T)": 12.36}, {"member": "e⁻ + MoCl2I → MoClI⁺ + Cl + 2 e⁻", "ωB97M-V": 12.37, "PBE0-D3(BJ)": 12.26, "r²SCAN-D4": 12.24, "B2GP-PLYP-D3(BJ)": 12.21, "CCSD(T)": 12.21}, {"member": "e⁻ + BCl2I → BClI⁺ + Cl + 2 e⁻", "ωB97M-V": 12.03, "PBE0-D3(BJ)": 12.07, "r²SCAN-D4": 12.02, "B2GP-PLYP-D3(BJ)": 11.9, "CCSD(T)": 11.97}, {"member": "e⁻ + GaCl2I → GaClI⁺ + Cl + 2 e⁻", "ωB97M-V": 11.76, "PBE0-D3(BJ)": 11.74, "r²SCAN-D4": 11.84, "B2GP-PLYP-D3(BJ)": 11.68, "CCSD(T)": 11.75}, {"member": "e⁻ + InCl2I → InClI⁺ + Cl + 2 e⁻", "ωB97M-V": 11.37, "PBE0-D3(BJ)": 11.3, "r²SCAN-D4": 11.4, "B2GP-PLYP-D3(BJ)": 11.25, "CCSD(T)": 11.35}, {"member": "e⁻ + CCl2I → CClI⁺ + Cl + 2 e⁻", "ωB97M-V": 11.63, "PBE0-D3(BJ)": 11.64, "r²SCAN-D4": 11.52, "B2GP-PLYP-D3(BJ)": 11.46, "CCSD(T)": 11.5}, {"member": "e⁻ + SiCl2I → SiClI⁺ + Cl + 2 e⁻", "ωB97M-V": 11.93, "PBE0-D3(BJ)": 12.01, "r²SCAN-D4": 12.02, "B2GP-PLYP-D3(BJ)": 11.89, "CCSD(T)": 11.93}, {"member": "e⁻ + GeCl2I → GeClI⁺ + Cl + 2 e⁻", "ωB97M-V": 11.5, "PBE0-D3(BJ)": 11.52, "r²SCAN-D4": 11.57, "B2GP-PLYP-D3(BJ)": 11.44, "CCSD(T)": 11.48}, {"member": "e⁻ + SnCl2I → SnClI⁺ + Cl + 2 e⁻", "ωB97M-V": 11.18, "PBE0-D3(BJ)": 11.18, "r²SCAN-D4": 11.28, "B2GP-PLYP-D3(BJ)": 11.07, "CCSD(T)": 11.17}, {"member": "e⁻ + SbCl2I → SbClI⁺ + Cl + 2 e⁻", "ωB97M-V": 11.35, "PBE0-D3(BJ)": 11.31, "r²SCAN-D4": 11.33, "B2GP-PLYP-D3(BJ)": 11.21, "CCSD(T)": 11.25}], "agreement": {"margin": 0.05, "all methods": {"on_each_member's_sign": {"agree": 14, "disagree": 0}, "on_each_pair's_order": {"agree": 78, "disagree": 1, "too_close_to_tell": 12}}, "PBE0-D3(BJ) against ωB97M-V": {"on_each_member's_sign": {"agree": 14, "disagree": 0}, "on_each_pair's_order": {"agree": 83, "disagree": 0, "too_close_to_tell": 8}, "mean_difference": -0.0393, "mean_absolute_difference_as_percent_of_the_mean_size": 0.5, "mean_absolute_difference_in_changes_between_members_as_percent_of_their_mean_size": 15.0}, "r²SCAN-D4 against ωB97M-V": {"on_each_member's_sign": {"agree": 14, "disagree": 0}, "on_each_pair's_order": {"agree": 81, "disagree": 1, "too_close_to_tell": 9}, "mean_difference": -0.0114, "mean_absolute_difference_as_percent_of_the_mean_size": 0.6, "mean_absolute_difference_in_changes_between_members_as_percent_of_their_mean_size": 18.5}, "B2GP-PLYP-D3(BJ) against ωB97M-V": {"on_each_member's_sign": {"agree": 14, "disagree": 0}, "on_each_pair's_order": {"agree": 82, "disagree": 0, "too_close_to_tell": 9}, "mean_difference": -0.0979, "mean_absolute_difference_as_percent_of_the_mean_size": 0.8, "mean_absolute_difference_in_changes_between_members_as_percent_of_their_mean_size": 13.4}, "CCSD(T) against ωB97M-V": {"on_each_member's_sign": {"agree": 14, "disagree": 0}, "on_each_pair's_order": {"agree": 82, "disagree": 0, "too_close_to_tell": 9}, "mean_difference": -0.0307, "mean_absolute_difference_as_percent_of_the_mean_size": 0.4, "mean_absolute_difference_in_changes_between_members_as_percent_of_their_mean_size": 14.8}}}, {"quantity": "the threshold at 0 K of dissociative attachment, with the electron on what remains, in eV", "methods_and_checks": ["A threshold is the least energy that an electron has to bring for the parts at rest, with no barrier or resonance calculated, and a negative one means that the step gives out energy. Single points in PySCF, in a triple-zeta basis with diffuse functions (quadruple zeta for CCSD(T)), on ωB97X-D3(BJ) structures, with a shared spin–orbit shift and, unless the value is vertical, zero-point energy. A member may never have been made. Each ion has the lowest form that any start reached. Other isomers weren't searched for, and may lie lower. Thresholds of attachment aren't checked against measurements."], "members": [{"member": "e⁻ + ScCl2I → ScClI⁻ + Cl", "note": "In the reference determinant of CCSD(T), ScClI⁻ is a mixture of spins (⟨S²⟩ is 0.45, against 0.00 for a pure singlet), which makes CCSD(T) and B2GP-PLYP-D3(BJ) less sure.", "ωB97M-V": 3.35, "PBE0-D3(BJ)": 3.55, "r²SCAN-D4": 3.68, "B2GP-PLYP-D3(BJ)": 3.63, "CCSD(T)": 3.57}, {"member": "e⁻ + YCl2I → YClI⁻ + Cl", "ωB97M-V": 3.64, "PBE0-D3(BJ)": 3.78, "r²SCAN-D4": 4.05, "B2GP-PLYP-D3(BJ)": 3.59, "CCSD(T)": 3.57}, {"member": "e⁻ + LaCl2I → LaClI⁻ + Cl", "ωB97M-V": 3.98, "PBE0-D3(BJ)": 4.02, "r²SCAN-D4": 3.95, "B2GP-PLYP-D3(BJ)": 3.82, "CCSD(T)": 3.72}, {"member": "e⁻ + TiCl2I → TiClI⁻ + Cl", "note": "The methods disagree on the spin of TiClI⁻: the doublet is lower in ωB97M-V, by up to 0.04 eV. The relaxed TiClI⁻ is taken as the quartet in every method.", "ωB97M-V": 2.84, "PBE0-D3(BJ)": 2.87, "r²SCAN-D4": 3.06, "B2GP-PLYP-D3(BJ)": 3.05, "CCSD(T)": 3.16}, {"member": "e⁻ + ZrCl2I → ZrClI⁻ + Cl", "note": "The methods disagree on the spin of ZrClI⁻: the quartet is lower in PBE0-D3(BJ) and r²SCAN-D4, by up to 0.09 eV. The relaxed ZrClI⁻ is taken as the doublet in every method.", "ωB97M-V": 3.58, "PBE0-D3(BJ)": 3.84, "r²SCAN-D4": 3.84, "B2GP-PLYP-D3(BJ)": 3.73, "CCSD(T)": 3.59}, {"member": "e⁻ + MoCl2I → MoClI⁻ + Cl", "ωB97M-V": 1.23, "PBE0-D3(BJ)": 1.28, "r²SCAN-D4": 1.43, "B2GP-PLYP-D3(BJ)": 1.38, "CCSD(T)": 1.2}, {"member": "e⁻ + BCl2I → BClI⁻ + Cl", "ωB97M-V": 3.34, "PBE0-D3(BJ)": 3.44, "r²SCAN-D4": 3.42, "B2GP-PLYP-D3(BJ)": 3.39, "CCSD(T)": 3.19}, {"member": "e⁻ + GaCl2I → GaClI⁻ + Cl", "ωB97M-V": 0.85, "PBE0-D3(BJ)": 0.94, "r²SCAN-D4": 0.99, "B2GP-PLYP-D3(BJ)": 0.94, "CCSD(T)": 0.92}, {"member": "e⁻ + InCl2I → InClI⁻ + Cl", "ωB97M-V": 0.36, "PBE0-D3(BJ)": 0.36, "r²SCAN-D4": 0.39, "B2GP-PLYP-D3(BJ)": 0.25, "CCSD(T)": 0.3}, {"member": "e⁻ + CCl2I → CClI⁻ + Cl", "ωB97M-V": 1.11, "PBE0-D3(BJ)": 1.17, "r²SCAN-D4": 1.03, "B2GP-PLYP-D3(BJ)": 1.06, "CCSD(T)": 0.97}, {"member": "e⁻ + SiCl2I → SiClI⁻ + Cl", "ωB97M-V": 1.38, "PBE0-D3(BJ)": 1.44, "r²SCAN-D4": 1.52, "B2GP-PLYP-D3(BJ)": 1.42, "CCSD(T)": 1.33}, {"member": "e⁻ + GeCl2I → GeClI⁻ + Cl", "ωB97M-V": 0.38, "PBE0-D3(BJ)": 0.47, "r²SCAN-D4": 0.52, "B2GP-PLYP-D3(BJ)": 0.43, "CCSD(T)": 0.36}, {"member": "e⁻ + SnCl2I → SnClI⁻ + Cl", "ωB97M-V": 0.23, "PBE0-D3(BJ)": 0.28, "r²SCAN-D4": 0.34, "B2GP-PLYP-D3(BJ)": 0.18, "CCSD(T)": 0.17}, {"member": "e⁻ + SbCl2I → SbClI⁻ + Cl", "note": "The methods disagree on the spin of SbClI⁻: the singlet is lower in ωB97M-V, by up to 0.05 eV. The relaxed SbClI⁻ is taken as the triplet in every method.", "ωB97M-V": 1.27, "PBE0-D3(BJ)": 1.27, "r²SCAN-D4": 1.27, "B2GP-PLYP-D3(BJ)": 1.27, "CCSD(T)": 1.27}], "agreement": {"margin": 0.05, "all methods": {"on_each_member's_sign": {"agree": 14, "disagree": 0}, "on_each_pair's_order": {"agree": 80, "disagree": 3, "too_close_to_tell": 8}}, "PBE0-D3(BJ) against ωB97M-V": {"on_each_member's_sign": {"agree": 14, "disagree": 0}, "on_each_pair's_order": {"agree": 87, "disagree": 1, "too_close_to_tell": 3}, "mean_difference": 0.0836, "mean_absolute_difference_as_percent_of_the_mean_size": 4.2, "mean_absolute_difference_in_changes_between_members_as_percent_of_their_mean_size": 5.0}, "r²SCAN-D4 against ωB97M-V": {"on_each_member's_sign": {"agree": 14, "disagree": 0}, "on_each_pair's_order": {"agree": 85, "disagree": 1, "too_close_to_tell": 5}, "mean_difference": 0.139, "mean_absolute_difference_as_percent_of_the_mean_size": 7.9, "mean_absolute_difference_in_changes_between_members_as_percent_of_their_mean_size": 10.0}, "B2GP-PLYP-D3(BJ) against ωB97M-V": {"on_each_member's_sign": {"agree": 14, "disagree": 0}, "on_each_pair's_order": {"agree": 85, "disagree": 1, "too_close_to_tell": 5}, "mean_difference": 0.0429, "mean_absolute_difference_as_percent_of_the_mean_size": 5.2, "mean_absolute_difference_in_changes_between_members_as_percent_of_their_mean_size": 9.0}, "CCSD(T) against ωB97M-V": {"on_each_member's_sign": {"agree": 14, "disagree": 0}, "on_each_pair's_order": {"agree": 83, "disagree": 0, "too_close_to_tell": 8}, "mean_difference": -0.0157, "mean_absolute_difference_as_percent_of_the_mean_size": 5.3, "mean_absolute_difference_in_changes_between_members_as_percent_of_their_mean_size": 9.8}}}]}